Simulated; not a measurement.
{"formula": "AlN", "space_group": "P4_2/mnm", "property": "lattice thermal conductivity", "of": {"temperature_K": 300}, "method": {"name": "the phonons' Boltzmann equation with three-phonon, four-phonon and isotope scattering, and wave-like tunnelling between branches, on forces from r²SCAN", "program": "The DFT code, phono3py 4.13 and FourPhonon 1.3, with our own scripts for the force constants", "known_error": "In our test of r²SCAN near 300 K on 44 crystals that are bonded in three dimensions, it lay typically 13% above single crystals' measured values and 50% above polycrystals', and one in ten was off by a factor of 2."}, "notes": ["The conductivity is a mean over directions, for the perfect lattice as it is at 0 K, whether or not that survives to this temperature.", "The force constants were fitted to the forces in 90 randomly displaced supercells, with Born charges found by perturbation theory with r²SCAN.", "The strongest bonds set the cubic forces' share, which says little of a loosely held atom.", "The carriers' medians are weighted by the heat that each mode carries, and that of the free path needn't be the product of the other two. These medians follow whichever modes still carry the heat, so more scattering can raise them.", "Branches are counted from the lowest at each wavevector.", "The phonons' mesh has 1,377 wavevectors, and a listed mode's share of the heat is that of all its equivalent wavevectors together. The modes nearest Γ also stand for the longer waves that the mesh misses, so their shares, and those of the lowest frequencies, depend on the mesh.", "The grains' walls are taken to scatter every phonon. The values by axis within one grain include tunnelling.", "Wavevectors q are in the reciprocal axes of the conventional cell.", "The remaining notes are on the crystal's structure and ground state.", "The gap in r²SCAN is typically 20 to 30% too narrow, by our tests."], "caution": "The crystal's structure or ground state is in some doubt; see the notes after the results.", "structure": {"cell": {"a": 5.286, "c": 3.1}, "sites": [["Al", "4f", 0.1768, 0.1768, 0], ["N", "4g", 0.1848, 0.8152, 0]], "relaxed_in": "r²SCAN", "starting_structure": "a calculated one from the Open Quantum Materials Database"}, "values": {"conductivity_W_per_m_K": 250, "conductivity_by_axis_W_per_m_K": {"a": 210, "b": 210, "c": 310}, "isotopically_pure_conductivity_W_per_m_K": 250, "conductivity_in_100_nm_grains_W_per_m_K": 76, "conductivity_by_axis_within_one_100_nm_grain_W_per_m_K": {"a": 64, "b": 64, "c": 100}, "frequency_below_which_heat_is_carried_in_100_nm_grains_cm-1": {"50%": 255, "90%": 434}, "percent_of_heat_by_the_lowest_three_branches_in_100_nm_grains": 47, "lattice_thermal_diffusivity_mm2_per_s": 110, "isochoric_heat_capacity_MJ_per_m3_K": 2.3, "heat_carriers": {"median_free_path_nm": 300, "median_speed_km_per_s": 5.9, "median_lifetime_ps": 42, "percent_of_heat_capacity_that_carries_half_the_heat": 2.8}, "frequency_below_which_heat_is_carried_cm-1": {"50%": 161, "90%": 352}, "percent_of_heat_by_frequency_cm-1": {"0 to 50": 7, "50 to 100": 19, "100 to 150": 20, "150 to 200": 15, "200 to 250": 12, "250 to 300": 11, "300 to 350": 6, "350 to 400": 4, "400 to 450": 3, "over 450": 3}, "percent_of_heat_by_branch": {"1": 25, "2": 28, "3": 19, "4": 8, "5": 5, "6": 3, "7 to 24": 12}, "modes_that_carry_the_most_heat": [{"branch": 3, "at": "q = (1/9, 0, 1/17)", "equivalent_wavevectors": 8, "frequency_cm-1": 100, "speed_km_per_s": 11, "lifetime_ps": 160, "percent_of_heat": 3.3}, {"branch": 3, "at": "q = (0, 0, 1/17)", "equivalent_wavevectors": 2, "frequency_cm-1": 74, "speed_km_per_s": 12, "lifetime_ps": 410, "percent_of_heat": 2.6}, {"branch": 3, "at": "q = (1/9, 0, 0)", "equivalent_wavevectors": 4, "frequency_cm-1": 68, "speed_km_per_s": 9.7, "lifetime_ps": 240, "percent_of_heat": 2.4}, {"branch": 2, "at": "q = (1/9, 0, 0)", "equivalent_wavevectors": 4, "frequency_cm-1": 47, "speed_km_per_s": 6.6, "lifetime_ps": 480, "percent_of_heat": 2.3}, {"branch": 1, "at": "q = (1/9, 0, 0)", "equivalent_wavevectors": 4, "frequency_cm-1": 41, "speed_km_per_s": 5.8, "lifetime_ps": 540, "percent_of_heat": 2.0}, {"branch": 1, "at": "q = (1/9, 0, 1/17)", "equivalent_wavevectors": 8, "frequency_cm-1": 56, "speed_km_per_s": 5.9, "lifetime_ps": 310, "percent_of_heat": 1.9}, {"branch": 2, "at": "q = (1/9, 0, 1/17)", "equivalent_wavevectors": 8, "frequency_cm-1": 60, "speed_km_per_s": 6.4, "lifetime_ps": 260, "percent_of_heat": 1.9}, {"branch": 2, "at": "q = (1/9, 1/9, 1/17)", "equivalent_wavevectors": 8, "frequency_cm-1": 75, "speed_km_per_s": 6.4, "lifetime_ps": 270, "percent_of_heat": 1.8}], "heat_capacity_weighted_anharmonic_linewidth_percent_of_frequency": 0.23, "cubic_forces_at_classical_thermal_displacements_percent_of_harmonic": 13, "four_phonon_percent_of_heat_carrying_phonons_scattering": 2, "tunnelling_percent_of_conductivity": 0}, "measured": ["Measured on AlN (wurtzite, P63mc): thermal conductivity 180 W/(m K) (ceramic).", "Measured on AlN (P63mc): thermal conductivity 170 W/(m K) (packaging ceramic).", "Measured on AlN (P63mc): thermal conductivity 180 W/(m K) (ceramic, sintered).", "Measured on AlN (P63mc): thermal conductivity 2.5 W/(cm K) (single crystal, 300 K, grown by sublimation).", "Measured on AlN (P63mc): thermal conductivity 170 W/(m K) (manufacturer's data).", "Measured on AlN (wurtzite, P63mc): thermal conductivity 2.5 W/(cm K) (single crystal, 300 K).", "Measured on AlN (P63mc): thermal conductivity 285 W/(m K) (300 K)."], "ground_state": {"method": "r²SCAN", "program": "dft", "energy_above_hull_meV_per_atom": 33, "magnetic_order": "none"}, "notes_on_the_results": {"notes": ["The conductivity would be 2% higher without four-phonon scattering, and 5% lower in the relaxation-time approximation.", "Our own correction for the longest sound waves, which phono3py's mesh samples poorly, gives 9% of the conductivity.", "By the fitted force constants, the lowest optical mode at Γ is 155 cm⁻¹, moving the atoms mostly perpendicular to c, with 64% of its kinetic energy on Al and 36% on N; and the lowest mode of the waves that double the cell, at X, is 164 cm⁻¹, moving the atoms mostly along c, with 68% of its kinetic energy on Al and 32% on N. A mode can be low because its atoms are heavy, so these shares needn't show which atom is held most loosely.", "A separate calculation of its harmonic spectrum, by frozen waves, found no imaginary mode at its own wavevectors.", "The remaining notes are on the crystal's structure and ground state.", "The crystal lies 33 meV per atom above another structure of this formula, a measured one (COD 9008860) in space group P6_3mc."]}, "run_times": {"this_property": ["Drawing of randomly displaced supercells: 1 s on 4 vCPUs (Intel Xeon).", "r²SCAN single point, 92 runs: from 4 s (24 atoms, 2×2×2 k-mesh) to 10 s (40 atoms, 12 k-points) on 4 vCPUs (AMD EPYC), summing to 10 min.", "r²SCAN single point, 2 runs (40 atoms, 3×3×3 k-mesh): 6 to 8 s each on 16 vCPUs (AMD EPYC).", "r²SCAN DFPT permittivity and Born charges with their ground state (8 atoms, 90 k-points, further k-points of its own for the field's response): 10 s on 4 vCPUs (AMD EPYC).", "phono3py and FourPhonon, phonon Boltzmann transport with three-phonon scattering and randomly sampled four-phonon processes, after a fit of force constants to given forces (8 atoms, 1,377 three-phonon q-points): 5.3 min on 16 vCPUs (AMD EPYC).", "Together these used 2.2 vCPU-hours."]}}